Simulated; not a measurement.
{"formula": "Ti4FeN2", "space_group": "Cmcm", "property": "relaxed structure and formation energy", "method": {"name": "r²SCAN", "program": "dft", "known_error": "On compounds other than oxides and halides in our tests, it missed measured formation enthalpies by 0.06 eV per atom and volumes by 1.6% on average. Its competing phases and elements may have used any of our builds. Put on one zero, their energies agreed within 0.13 meV per atom in nine of ten, but about one magnetic run in fifty ended in another state."}, "notes": ["A learned potential took the relaxation's first steps, and DFT finished it. No distortion of lower symmetry was looked for, except any that an order of spins or orbitals brings, so the crystal may be unstable against one.", "The hull is built from a list of measured and predicted phases of these elements, in the same method. Most of those were relaxed by a learned potential and then loosely by DFT, which in a few left the potential's cell as it was.", "In our tests the cohesive energies of 22 transition metals missed by 0.4 eV per atom on average, and a compound carries its elements' errors in proportion.", "The states at the Fermi level are averaged over about 0.1 eV.", "A label such as Ti1 counts that element's sites, in the structure's order.", "Our list of phases has no other structure of this formula, so none was compared.", "This is the lowest state found from 15 collinear starts."], "structure": {"cell": {"a": 2.987, "b": 10.174, "c": 10.751}, "sites": [["Ti", "4a", 0, 0, 0], ["Ti", "4c", 0, 0.4297, 0.25], ["Ti", "8f", 0, 0.269, 0.6108], ["Fe", "4c", 0, 0.1101, 0.25], ["N", "8f", 0, 0.3661, 0.0588]], "relaxed_in": "r²SCAN", "before_relaxation": {"source": "a calculated one from the Alexandria database", "space_group": "Cmcm", "cell": {"a": 3.004, "b": 10.214, "c": 10.813}, "sites": [["Ti", "4a", 0, 0, 0], ["Ti", "4c", 0, 0.4299, 0.25], ["Ti", "8f", 0, 0.2687, 0.6095], ["Fe", "4c", 0, 0.1098, 0.25], ["N", "8f", 0, 0.3659, 0.0595]]}}, "values": {"formation_energy_eV_per_atom": -1.212, "energy_above_hull_meV_per_atom": 58, "cohesive_energy_eV_per_atom": 5.92, "band_gap_eV": 0.0, "states_at_fermi_level_per_eV_per_atom": 0.45, "unenhanced_sommerfeld_coefficient_mJ_per_K2_per_mol_of_atoms": 1.05, "density_g_per_cm3": 5.6, "volume_Å3_per_atom": 11.67, "magnetic_order": "none", "dimensions_of_bonding": 3, "is_polar": false, "nearest_neighbours_Å": {"Ti–N": 2.07, "Ti–Fe": 2.37}, "neighbours": {"Ti1": "4 N at 2.12 Å, 2 Fe at 2.91 Å and 12 Ti at 2.98 to 3.16 Å", "Ti2": "2 N at 2.16 Å, 2 Fe at 2.37 Å and 10 Ti (4 at 2.93, 2 at 2.99 and 4 at 3.16 Å)", "Ti3": "3 N (1 at 2.07 and 2 at 2.11 Å), 2 Fe at 2.45 Å and 10 Ti at 2.84 to 3.03 Å", "Fe": "8 Ti (2 at 2.37, 4 at 2.45 and 2 at 2.91 Å)", "N": "6 Ti at 2.07 to 2.16 Å [NTi₆ octahedron, angles 86 to 95°]"}, "shortest_distances_of_other_pairs_Å": {"Fe–Fe": 2.99}, "lowest_mixture_of_other_formulas": [{"formula": "Ti2N", "space_group": "P4_2/mnm", "share_of_atoms": 0.589, "formation_energy_eV_per_atom": -1.458, "structure_is_from": "the Materials Project"}, {"formula": "TiFe2", "space_group": "Fd-3m", "share_of_atoms": 0.214, "formation_energy_eV_per_atom": -0.218, "structure_is_by_analogy": true}, {"formula": "Ti6N5", "space_group": "C2/m", "share_of_atoms": 0.196, "formation_energy_eV_per_atom": -1.854, "structure_is_from": "Alexandria"}], "energy_above_that_mixture_meV_per_atom": 58}, "notes_on_the_results": {"notes": ["Through its 4 N, Ti1 shares edges with 4 Ti, and corners with 12 Ti (Ti–N–Ti 93 to 178°). Through its 2 N, Ti2 shares corners with 10 Ti (Ti–N–Ti 87 to 169°). Through its 3 N, Ti3 shares edges with 3 Ti, and corners with 9 Ti (Ti–N–Ti 87 to 178°). That count leaves out Fe.", "The formation energy is relative to ω-Ti (lower in r²SCAN than its usual form), ferromagnetic bcc Fe and N₂ molecules.", "The TiFe₂ in the mixture lies 7 meV per atom below a measured form, which is in space group P6_3/mmc (COD 1539904)."]}, "run_times": {"relaxation_and_ground_state": ["The learned potential PET-OMat, first guess at the structure, which DFT may not use (14 atoms): 8 s on 4 vCPUs (AMD EPYC).", "r²SCAN single point, 4 runs (14 atoms): from 16 s (324 k-points, light settings) to 19 s (80 k-points, spin-polarised) on 4 vCPUs (AMD EPYC), summing to 69 s.", "r²SCAN single point, 17 runs: from 11 s (14 atoms, 324 k-points, spin-polarised, light settings) to 3.0 min (28 atoms, 288 k-points, spin-polarised) on 16 vCPUs (AMD EPYC), summing to 13 min.", "r²SCAN relaxation, 7 runs: from 16 s (14 atoms, 324 k-points, 6 steps) to 2.1 min (28 atoms, 96 k-points, spin-polarised, 8 steps) on 16 vCPUs (AMD EPYC), summing to 7.2 min.", "r²SCAN single point, 2 runs (14 atoms, spin-polarised, light settings): 28 s (324 k-points) and 28 s (320 k-points) on 16 vCPUs (AMD EPYC).", "r²SCAN single point with band energies (14 atoms, 324 k-points, bands at 274 k-points): 17 s on 16 vCPUs (AMD EPYC).", "Together these used 5.8 vCPU-hours."]}}